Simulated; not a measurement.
{"material": "amorphous Zn₀.₉Hf₀.₁O₁.₁ on GaN", "family": "amorphous insulators on GaN and silicon carbide", "design": {"channel": "GaN", "host": "Zn", "guest": "Hf", "share": 0.1, "nitrogen": 0}, "what": "one periodic stack of amorphous Zn₀.₉Hf₀.₁O₁.₁ and GaN(0001), with two interfaces", "formula": "Ga120Hf7Zn60H18N120O83", "method": "Quenched from the melt with the learned potential PET-MAD, and partly relaxed in r²SCAN with the channel's inner planes held. The barriers use this stack's line-up, HSE06 edges for the channel, and dielectric-dependent PBE0 edges for the vibrating glass. The channel is two mirrored halves, whose backs are capped with hydrogen and face each other across a gap.", "check_against_measurements": {"summary": "Barriers for holes were compared with 18 photoemission values from three groups, mostly of simple oxides on GaN. A change of insulator within one group's values was 0.63 eV off, against 1.03 eV for predicting no change, but among the metal oxides alone it was hardly better than predicting no change. Barriers for electrons failed the same check (1.6 eV off, no better than no change), and oxynitrides, the interface's own dipole and the other properties are unchecked.", "properties": {"barrier for holes": {"bar": "missed, with an error in a change of 0.63 eV, where 0.5 was allowed and predicting no change gives 1.03", "least_change_taken_as_resolved": "0.65 eV"}}, "failed": {"barrier for electrons": "an error in a change of 1.63 eV, against a bar of 0.50 and 1.60 for predicting no change"}}, "known_limit": "Against 12 measured cases on GaN and SiC, ten of this method's conduction edges were within about 0.8 eV, as often high as low. MgO's was about 3 eV too low, and that of an oxide of Al and Ti 1.5 eV too high. So a change in the barrier for electrons between insulators was no better than predicting none.", "caveats": ["By our own rule, a cell is partly crystallised if its cations' strongest Bragg peak is over half a perfect crystal's. Glassy ones have 0.15 to 0.4 of it, and some lie between.", "The hybrid's gaps of these glasses can miss those of real films by about 2 eV either way. Silica's is 9.9 eV against a measured 8.9 (Afanas'ev and Stesmans, 2000), and MgO's barriers on GaN are 2.3 eV for holes and 0.1 for electrons, against a measured 1.2 and 2.8 (Supardan and colleagues, 2019)."], "against_photoemission": "This very pair wasn't compared. In the check's ZnO on GaN, the barrier for holes is 0.71 eV below one group's measured value. This design may miss by another amount.", "quench_ps": 13.8, "partly_crystallised": false, "strongest_bragg_peak_of_the_cations": 0.358, "barriers_ev": {"electrons": -0.252, "holes": 0.477}, "r2scan_gap_at_one_k_point_ev": 2.016, "largest_force_left_ev_angstrom": 0.377, "structure_from_learned_potential": {"lattice_angstrom": [[9.567, 5.524, 0.0], [-9.567, 5.524, 0.0], [0.0, 0.0, 49.11]], "sites_fractional": [["Ga", 0.0028, 0.5009, 0.5722], ["Ga", 0.1659, 0.8347, 0.5702], ["Ga", 1.0, 0.0047, 0.5705], ["Ga", 0.1647, 0.3345, 0.5727], ["Ga", 0.3344, 0.6683, 0.5714], ["Ga", 0.3343, 0.1688, 0.5712], ["Ga", 0.4997, 0.5009, 0.5703], ["Ga", 0.6648, 0.8345, 0.5715], ["Ga", 0.4939, 0.9962, 0.5715], ["Ga", 0.6693, 0.3394, 0.5707], ["Ga", 0.8357, 0.6702, 0.5697], ["Ga", 0.8307, 0.166, 0.5717], ["N", 0.1666, 0.6665, 0.5583], ["N", 0.3322, 0.0019, 0.5579], ["N", 0.1687, 0.1714, 0.5584], ["N", 0.3313, 0.4997, 0.5586], ["N", 0.4992, 0.834, 0.558], ["N", 0.5013, 0.335, 0.5579], ["N", 0.6666, 0.6685, 0.558], ["N", 0.8306, 0.001, 0.5581], ["N", 0.6633, 0.167, 0.5592], ["N", 0.8377, 0.5027, 0.5582], ["N", 0.0007, 0.8376, 0.5574], ["N", 0.998, 0.3328, 0.559], ["Ga", 0.1665, 0.6664, 0.5186], ["Ga", 0.3335, 0.0005, 0.5184], ["Ga", 0.1671, 0.1677, 0.5187], ["Ga", 0.3327, 0.4997, 0.5187], ["Ga", 0.4999, 0.8333, 0.5185], ["Ga", 0.5, 0.3333, 0.5183], ["Ga", 0.6666, 0.6672, 0.5184], ["Ga", 0.8328, 0.0, 0.5185], ["Ga", 0.6661, 0.1664, 0.5189], ["Ga", 0.8344, 0.5002, 0.5184], ["Ga", 0.0003, 0.8341, 0.5181], ["Ga", 0.9999, 0.3332, 0.5189], ["N", 0.0, 0.5, 0.5054], ["N", 0.1667, 0.8333, 0.5054], ["N", 0.0, 0.0, 0.5054], ["N", 0.1667, 0.3333, 0.5054], ["N", 0.3333, 0.6667, 0.5054], ["N", 0.3333, 0.1667, 0.5054], ["N", 0.5, 0.5, 0.5054], ["N", 0.6667, 0.8333, 0.5054], ["N", 0.5, 0.0, 0.5054], ["N", 0.6667, 0.3333, 0.5054], ["N", 0.8333, 0.6667, 0.5054], ["N", 0.8333, 0.1667, 0.5054], ["Ga", 0.0, 0.5, 0.4656], ["Ga", 0.1667, 0.8333, 0.4656], ["Ga", 0.0, 0.0, 0.4656], ["Ga", 0.1667, 0.3333, 0.4656], ["Ga", 0.3333, 0.6667, 0.4656], ["Ga", 0.3333, 0.1667, 0.4656], ["Ga", 0.5, 0.5, 0.4656], ["Ga", 0.6667, 0.8333, 0.4656], ["Ga", 0.5, 0.0, 0.4656], ["Ga", 0.6667, 0.3333, 0.4656], ["Ga", 0.8333, 0.6667, 0.4656], ["Ga", 0.8333, 0.1667, 0.4656], ["N", 0.1667, 0.6667, 0.4525], ["N", 0.3333, 1.0, 0.4525], ["N", 0.1667, 0.1667, 0.4525], ["N", 0.3333, 0.5, 0.4525], ["N", 0.5, 0.8333, 0.4525], ["N", 0.5, 0.3333, 0.4525], ["N", 0.6667, 0.6667, 0.4525], ["N", 0.8333, 1.0, 0.4525], ["N", 0.6667, 0.1667, 0.4525], ["N", 0.8333, 0.5, 0.4525], ["N", 0.0, 0.8333, 0.4525], ["N", 1.0, 0.3333, 0.4525], ["Ga", 0.1667, 0.6667, 0.4127], ["Ga", 0.3333, 1.0, 0.4127], ["Ga", 0.1667, 0.1667, 0.4127], ["Ga", 0.3333, 0.5, 0.4127], ["Ga", 0.5, 0.8333, 0.4127], ["Ga", 0.5, 0.3333, 0.4127], ["Ga", 0.6667, 0.6667, 0.4127], ["Ga", 0.8333, 1.0, 0.4127], ["Ga", 0.6667, 0.1667, 0.4127], ["Ga", 0.8333, 0.5, 0.4127], ["Ga", 0.0, 0.8333, 0.4127], ["Ga", 1.0, 0.3333, 0.4127], ["N", 0.0, 0.5, 0.3996], ["N", 0.1667, 0.8333, 0.3996], ["N", 0.0, 0.0, 0.3996], ["N", 0.1667, 0.3333, 0.3996], ["N", 0.3333, 0.6667, 0.3996], ["N", 0.3333, 0.1667, 0.3996], ["N", 0.5, 0.5, 0.3996], ["N", 0.6667, 0.8333, 0.3996], ["N", 0.5, 0.0, 0.3996], ["N", 0.6667, 0.3333, 0.3996], ["N", 0.8333, 0.6667, 0.3996], ["N", 0.8333, 0.1667, 0.3996], ["Ga", 0.0, 0.5, 0.3598], ["Ga", 0.1667, 0.8333, 0.3598], ["Ga", 0.0, 0.0, 0.3598], ["Ga", 0.1667, 0.3333, 0.3598], ["Ga", 0.3333, 0.6667, 0.3598], ["Ga", 0.3333, 0.1667, 0.3598], ["Ga", 0.5, 0.5, 0.3598], ["Ga", 0.6667, 0.8333, 0.3598], ["Ga", 0.5, 0.0, 0.3598], ["Ga", 0.6667, 0.3333, 0.3598], ["Ga", 0.8333, 0.6667, 0.3598], ["Ga", 0.8333, 0.1667, 0.3598], ["N", 0.1667, 0.6667, 0.3468], ["N", 0.3333, 1.0, 0.3468], ["N", 0.1667, 0.1667, 0.3468], ["N", 0.3333, 0.5, 0.3468], ["N", 0.5, 0.8333, 0.3468], ["N", 0.5, 0.3333, 0.3468], ["N", 0.6667, 0.6667, 0.3468], ["N", 0.8333, 1.0, 0.3468], ["N", 0.6667, 0.1667, 0.3468], ["N", 0.8333, 0.5, 0.3468], ["N", 0.0, 0.8333, 0.3468], ["N", 1.0, 0.3333, 0.3468], ["H", 0.3333, 1.0, 0.326], ["H", 0.1667, 0.1667, 0.326], ["H", 0.3333, 0.5, 0.326], ["H", 0.5, 0.8333, 0.326], ["H", 0.6667, 0.6667, 0.326], ["H", 0.6667, 0.1667, 0.326], ["H", 0.8333, 0.5, 0.326], ["H", 0.0, 0.8333, 0.326], ["H", 1.0, 0.3333, 0.326], ["Ga", 0.9999, 0.4995, 0.9984], ["Ga", 0.1655, 0.8321, 0.0021], ["Ga", 0.9995, 0.9979, 0.001], ["Ga", 0.1662, 0.332, 0.9998], ["Ga", 0.3324, 0.6676, 0.9981], ["Ga", 0.3347, 0.1656, 0.0019], ["Ga", 0.501, 0.5027, 0.0], ["Ga", 0.6687, 0.8326, 0.9975], ["Ga", 0.4989, 0.9952, 0.0009], ["Ga", 0.6699, 0.3356, 0.0014], ["Ga", 0.8314, 0.6639, 0.0016], ["Ga", 0.8335, 0.1682, 0.9969], ["N", 0.1666, 0.6641, 0.0127], ["N", 0.3331, 0.9985, 0.0142], ["N", 0.1663, 0.1661, 0.0132], ["N", 0.3323, 0.5008, 0.0121], ["N", 0.501, 0.8285, 0.0123], ["N", 0.5013, 0.3357, 0.0133], ["N", 0.6663, 0.6673, 0.0132], ["N", 0.8321, 0.0011, 0.0116], ["N", 0.6678, 0.1654, 0.0125], ["N", 0.8371, 0.5003, 0.0137], ["N", 0.9978, 0.8317, 0.0139], ["N", 0.9997, 0.3334, 0.012], ["Ga", 0.1669, 0.6656, 0.0526], ["Ga", 0.3337, 0.9998, 0.0535], ["Ga", 0.1665, 0.1669, 0.053], ["Ga", 0.3332, 0.5005, 0.0523], ["Ga", 0.5002, 0.8319, 0.0523], ["Ga", 0.5005, 0.3342, 0.053], ["Ga", 0.6665, 0.6673, 0.0528], ["Ga", 0.8323, 0.0002, 0.052], ["Ga", 0.6675, 0.1663, 0.0524], ["Ga", 0.8346, 0.5001, 0.0531], ["Ga", 0.9997, 0.8332, 0.0534], ["Ga", 0.9995, 0.3332, 0.0521], ["N", 0.0, 0.5, 0.0659], ["N", 0.1667, 0.8333, 0.0659], ["N", 0.0, 0.0, 0.0659], ["N", 0.1667, 0.3333, 0.0659], ["N", 0.3333, 0.6667, 0.0659], ["N", 0.3333, 0.1667, 0.0659], ["N", 0.5, 0.5, 0.0659], ["N", 0.6667, 0.8333, 0.0659], ["N", 0.5, 0.0, 0.0659], ["N", 0.6667, 0.3333, 0.0659], ["N", 0.8333, 0.6667, 0.0659], ["N", 0.8333, 0.1667, 0.0659], ["Ga", 0.0, 0.5, 0.1058], ["Ga", 0.1667, 0.8333, 0.1058], ["Ga", 0.0, 0.0, 0.1058], ["Ga", 0.1667, 0.3333, 0.1058], ["Ga", 0.3333, 0.6667, 0.1058], ["Ga", 0.3333, 0.1667, 0.1058], ["Ga", 0.5, 0.5, 0.1058], ["Ga", 0.6667, 0.8333, 0.1058], ["Ga", 0.5, 0.0, 0.1058], ["Ga", 0.6667, 0.3333, 0.1058], ["Ga", 0.8333, 0.6667, 0.1058], ["Ga", 0.8333, 0.1667, 0.1058], ["N", 0.1667, 0.6667, 0.1188], ["N", 0.3333, 1.0, 0.1188], ["N", 0.1667, 0.1667, 0.1188], ["N", 0.3333, 0.5, 0.1188], ["N", 0.5, 0.8333, 0.1188], ["N", 0.5, 0.3333, 0.1188], ["N", 0.6667, 0.6667, 0.1188], ["N", 0.8333, 1.0, 0.1188], ["N", 0.6667, 0.1667, 0.1188], ["N", 0.8333, 0.5, 0.1188], ["N", 0.0, 0.8333, 0.1188], ["N", 1.0, 0.3333, 0.1188], ["Ga", 0.1667, 0.6667, 0.1587], ["Ga", 0.3333, 1.0, 0.1587], ["Ga", 0.1667, 0.1667, 0.1587], ["Ga", 0.3333, 0.5, 0.1587], ["Ga", 0.5, 0.8333, 0.1587], ["Ga", 0.5, 0.3333, 0.1587], ["Ga", 0.6667, 0.6667, 0.1587], ["Ga", 0.8333, 1.0, 0.1587], ["Ga", 0.6667, 0.1667, 0.1587], ["Ga", 0.8333, 0.5, 0.1587], ["Ga", 0.0, 0.8333, 0.1587], ["Ga", 1.0, 0.3333, 0.1587], ["N", 0.0, 0.5, 0.1717], ["N", 0.1667, 0.8333, 0.1717], ["N", 0.0, 0.0, 0.1717], ["N", 0.1667, 0.3333, 0.1717], ["N", 0.3333, 0.6667, 0.1717], ["N", 0.3333, 0.1667, 0.1717], ["N", 0.5, 0.5, 0.1717], ["N", 0.6667, 0.8333, 0.1717], ["N", 0.5, 0.0, 0.1717], ["N", 0.6667, 0.3333, 0.1717], ["N", 0.8333, 0.6667, 0.1717], ["N", 0.8333, 0.1667, 0.1717], ["Ga", 0.0, 0.5, 0.2115], ["Ga", 0.1667, 0.8333, 0.2115], ["Ga", 0.0, 0.0, 0.2115], ["Ga", 0.1667, 0.3333, 0.2115], ["Ga", 0.3333, 0.6667, 0.2115], ["Ga", 0.3333, 0.1667, 0.2115], ["Ga", 0.5, 0.5, 0.2115], ["Ga", 0.6667, 0.8333, 0.2115], ["Ga", 0.5, 0.0, 0.2115], ["Ga", 0.6667, 0.3333, 0.2115], ["Ga", 0.8333, 0.6667, 0.2115], ["Ga", 0.8333, 0.1667, 0.2115], ["N", 0.1667, 0.6667, 0.2246], ["N", 0.3333, 1.0, 0.2246], ["N", 0.1667, 0.1667, 0.2246], ["N", 0.3333, 0.5, 0.2246], ["N", 0.5, 0.8333, 0.2246], ["N", 0.5, 0.3333, 0.2246], ["N", 0.6667, 0.6667, 0.2246], ["N", 0.8333, 1.0, 0.2246], ["N", 0.6667, 0.1667, 0.2246], ["N", 0.8333, 0.5, 0.2246], ["N", 0.0, 0.8333, 0.2246], ["N", 1.0, 0.3333, 0.2246], ["H", 0.3333, 1.0, 0.2453], ["H", 0.1667, 0.1667, 0.2453], ["H", 0.3333, 0.5, 0.2453], ["H", 0.5, 0.8333, 0.2453], ["H", 0.6667, 0.6667, 0.2453], ["H", 0.6667, 0.1667, 0.2453], ["H", 0.8333, 0.5, 0.2453], ["H", 0.0, 0.8333, 0.2453], ["H", 1.0, 0.3333, 0.2453], ["O", 0.4, 0.0334, 0.8145], ["O", 0.6682, 0.5321, 0.7605], ["O", 0.9602, 0.4509, 0.8392], ["O", 0.2746, 0.9653, 0.9178], ["O", 0.9465, 0.9245, 0.8575], ["O", 0.5099, 0.3493, 0.8141], ["O", 0.5023, 0.4996, 0.608], ["O", 0.6007, 0.1906, 0.9177], ["Zn", 0.9973, 0.1528, 0.9454], ["O", 0.8429, 0.676, 0.6074], ["Zn", 0.3966, 0.242, 0.8473], ["Zn", 0.8438, 0.8226, 0.9453], ["O", 0.9912, 0.8481, 0.6965], ["Zn", 0.3011, 0.6782, 0.685], ["Zn", 0.1951, 0.3063, 0.8334], ["Zn", 0.302, 0.8186, 0.8136], ["O", 0.4665, 0.6534, 0.9043], ["O", 0.8171, 0.164, 0.61], ["Zn", 0.0055, 0.8551, 0.6232], ["Zn", 0.9785, 0.3168, 0.6301], ["Hf", 0.5374, 0.1948, 0.7955], ["O", 0.856, 0.1886, 0.9591], ["Zn", 0.1672, 0.1766, 0.6304], ["O", 0.8657, 0.3152, 0.6665], ["O", 0.0118, 0.6945, 0.7546], ["O", 0.0026, 0.5068, 0.9597], ["O", 0.1565, 0.3402, 0.611], ["O", 0.8364, 0.1442, 0.8203], ["Zn", 0.5153, 0.5182, 0.8897], ["O", 0.3704, 0.3088, 0.9103], ["O", 0.0097, 0.501, 0.6111], ["Zn", 0.4637, 0.5163, 0.677], ["Zn", 0.6841, 0.8843, 0.6884], ["Zn", 0.8522, 0.5197, 0.626], ["Zn", 0.6747, 0.3307, 0.8894], ["Hf", 0.8048, 0.675, 0.6783], ["O", 0.3259, 0.6719, 0.9588], ["O", 0.6752, 0.3433, 0.9638], ["Zn", 0.4632, 0.7323, 0.8701], ["Zn", 0.3259, 0.9955, 0.6314], ["O", 0.8555, 0.4467, 0.792], ["O", 0.34, 0.3409, 0.6515], ["O", 0.6643, 0.4987, 0.9064], ["Zn", 0.6763, 0.6742, 0.6236], ["O", 0.0823, 0.0314, 0.7501], ["O", 0.8074, 0.0484, 0.71], ["Zn", 0.118, 0.1784, 0.78], ["Zn", 0.0157, 0.3555, 0.7406], ["O", 0.1043, 0.7793, 0.8198], ["O", 0.2783, 0.8027, 0.6576], ["Zn", 0.658, 0.4938, 0.9458], ["O", 0.8242, 0.6524, 0.9638], ["O", 0.0793, 0.2674, 0.7147], ["Zn", 0.1717, 0.0018, 0.9461], ["Zn", 0.4956, 0.8286, 0.6323], ["Zn", 0.6996, 0.7032, 0.7799], ["O", 0.1716, 0.3297, 0.9613], ["O", 0.1525, 0.4111, 0.81], ["Zn", 0.2663, 0.3434, 0.7235], ["O", 0.7768, 0.6686, 0.8124], ["Zn", 0.9223, 0.4813, 0.6929], ["Hf", 0.9199, 0.6048, 0.8224], ["O", 0.3453, 0.1794, 0.6089], ["O", 0.4434, 0.2079, 0.7634], ["O", 0.1562, 0.8283, 0.9646], ["Zn", 0.5028, 0.6879, 0.9423], ["O", 0.9574, 0.7827, 0.9168], ["O", 0.8714, 0.4196, 0.9021], ["Zn", 0.2773, 0.077, 0.748], ["O", 0.9953, 0.1435, 0.6546], ["O", 0.3975, 0.7634, 0.7241], ["O", 0.1621, 0.8327, 0.6076], ["O", 0.9465, 0.6272, 0.6593], ["O", 0.9515, 0.1998, 0.7698], ["Zn", 0.4061, 0.0002, 0.8568], ["O", 0.3941, 0.8258, 0.8495], ["Zn", 0.4315, 0.947, 0.7162], ["Zn", 0.8659, 0.6036, 0.8972], ["Hf", 0.9511, 0.3397, 0.8048], ["O", 0.7973, 0.5543, 0.7093], ["O", 0.1398, 0.4229, 0.9074], ["Hf", 0.4987, 0.335, 0.6341], ["O", 0.4992, 0.5077, 0.9616], ["O", 0.6609, 0.7087, 0.699], ["O", 0.6587, 0.1391, 0.7748], ["Zn", 0.9896, 0.3952, 0.8758], ["Zn", 0.1616, 0.4945, 0.9439], ["O", 0.4824, 0.5886, 0.7894], ["Zn", 0.081, 0.9469, 0.8917], ["O", 0.1253, 0.6147, 0.7053], ["Zn", 0.646, 0.1617, 0.6214], ["O", 0.9994, 0.0165, 0.6076], ["O", 0.6789, 0.3557, 0.609], ["O", 0.8574, 0.3699, 0.7302], ["O", 0.0777, 0.1088, 0.913], ["Zn", 0.8058, 0.3097, 0.9382], ["O", 0.5256, 0.2015, 0.8657], ["O", 0.645, 0.9706, 0.6579], ["O", 0.3326, 0.7668, 0.7779], ["O", 0.3356, 0.6687, 0.6091], ["Zn", 0.4716, 0.4059, 0.7726], ["Zn", 0.6997, 0.1908, 0.7367], ["Zn", 0.1152, 0.9529, 0.8328], ["O", 0.5834, 0.651, 0.8557], ["O", 0.6774, 0.8182, 0.9597], ["Zn", 0.1237, 0.8098, 0.674], ["Hf", 0.1903, 0.2896, 0.893], ["Zn", 0.7635, 0.0444, 0.7855], ["Zn", 0.5506, 0.5428, 0.8232], ["O", 0.4065, 0.6334, 0.6597], ["Zn", 0.1768, 0.6804, 0.6254], ["O", 0.4874, 0.9855, 0.964], ["Zn", 0.936, 0.077, 0.8418], ["Zn", 0.7842, 0.7475, 0.8517], ["Zn", 0.4097, 0.1437, 0.9022], ["O", 0.5722, 0.1198, 0.7082], ["O", 0.5279, 0.1822, 0.6503], ["O", 0.6933, 0.8667, 0.769], ["O", 0.4426, 0.4223, 0.7102], ["O", 0.482, 0.9866, 0.6095], ["Zn", 0.3312, 0.5, 0.6272], ["Zn", 0.8373, 0.5129, 0.7522], ["Zn", 0.8217, 0.9957, 0.6303], ["O", 0.6408, 0.5254, 0.6543], ["O", 0.2513, 0.911, 0.7309], ["O", 0.3406, 0.1664, 0.964], ["O", 0.1312, 0.5131, 0.7621], ["Zn", 0.9964, 0.6727, 0.9471], ["O", 0.0031, 0.992, 0.963], ["O", 0.1584, 0.9846, 0.651], ["O", 0.8601, 0.6208, 0.8593], ["Zn", 0.623, 0.5458, 0.7237], ["O", 0.6576, 0.8296, 0.6094], ["Zn", 0.5134, 0.1603, 0.9518], ["Zn", 0.5006, 0.7895, 0.7616], ["Zn", 0.3428, 0.3319, 0.9483], ["Zn", 0.659, 0.1493, 0.6735], ["Zn", 0.3248, 0.8553, 0.9444], ["Zn", 0.029, 0.8463, 0.7342], ["Zn", 0.286, 0.516, 0.7818], ["Hf", 0.1902, 0.6974, 0.7441], ["O", 0.2764, 0.3396, 0.7633], ["Zn", 0.9364, 0.2088, 0.686], ["O", 0.8361, 0.8363, 0.6518], ["O", 0.0434, 0.2512, 0.8634], ["O", 0.244, 0.044, 0.864], ["O", 0.1159, 0.1184, 0.8166], ["Zn", 0.9477, 0.0764, 0.7348], ["O", 0.3383, 0.3719, 0.8605], ["Zn", 0.0115, 0.9966, 0.6721]]}, "structure_after_r2scan": {"lattice_angstrom": [[9.567, 5.524, 0.0], [-9.567, 5.524, 0.0], [0.0, 0.0, 49.11]], "sites_fractional": [["Ga", 0.0017, 0.5011, 0.572], ["Ga", 0.1645, 0.8347, 0.5701], ["Ga", 0.9997, 0.0047, 0.5714], ["Ga", 0.1632, 0.3343, 0.5731], ["Ga", 0.3343, 0.6681, 0.571], ["Ga", 0.3329, 0.168, 0.5717], ["Ga", 0.4986, 0.5002, 0.5706], ["Ga", 0.6643, 0.8343, 0.572], ["Ga", 0.4928, 0.9959, 0.5715], ["Ga", 0.6681, 0.3396, 0.5707], ["Ga", 0.8342, 0.67, 0.57], ["Ga", 0.8299, 0.1654, 0.5722], ["N", 0.1662, 0.6667, 0.5582], ["N", 0.3313, 0.0018, 0.5579], ["N", 0.1676, 0.1713, 0.5588], ["N", 0.3302, 0.4987, 0.5587], ["N", 0.4994, 0.8342, 0.558], ["N", 0.4999, 0.3343, 0.558], ["N", 0.6653, 0.6681, 0.5582], ["N", 0.8306, 0.0009, 0.5586], ["N", 0.6632, 0.1672, 0.5593], ["N", 0.8367, 0.5029, 0.5582], ["N", 0.9992, 0.8377, 0.5576], ["N", 0.9969, 0.3325, 0.5591], ["Ga", 0.1666, 0.6664, 0.5186], ["Ga", 0.3334, 0.0006, 0.5184], ["Ga", 0.167, 0.1677, 0.519], ["Ga", 0.3324, 0.4993, 0.5188], ["Ga", 0.5002, 0.8335, 0.5185], ["Ga", 0.4998, 0.3332, 0.5185], ["Ga", 0.6664, 0.6672, 0.5185], ["Ga", 0.8329, 1.0, 0.5188], ["Ga", 0.6662, 0.1665, 0.519], ["Ga", 0.8342, 0.5004, 0.5184], ["Ga", 0.0, 0.8343, 0.5183], ["Ga", 0.9998, 0.3331, 0.519], ["N", 0.0, 0.5, 0.5054], ["N", 0.1667, 0.8333, 0.5054], ["N", 0.0, 0.0, 0.5054], ["N", 0.1667, 0.3333, 0.5054], ["N", 0.3333, 0.6667, 0.5054], ["N", 0.3333, 0.1667, 0.5054], ["N", 0.5, 0.5, 0.5054], ["N", 0.6667, 0.8333, 0.5054], ["N", 0.5, 0.0, 0.5054], ["N", 0.6667, 0.3333, 0.5054], ["N", 0.8333, 0.6667, 0.5054], ["N", 0.8333, 0.1667, 0.5054], ["Ga", 0.0, 0.5, 0.4656], ["Ga", 0.1667, 0.8333, 0.4656], ["Ga", 0.0, 0.0, 0.4656], ["Ga", 0.1667, 0.3333, 0.4656], ["Ga", 0.3333, 0.6667, 0.4656], ["Ga", 0.3333, 0.1667, 0.4656], ["Ga", 0.5, 0.5, 0.4656], ["Ga", 0.6667, 0.8333, 0.4656], ["Ga", 0.5, 0.0, 0.4656], ["Ga", 0.6667, 0.3333, 0.4656], ["Ga", 0.8333, 0.6667, 0.4656], ["Ga", 0.8333, 0.1667, 0.4656], ["N", 0.1667, 0.6667, 0.4525], ["N", 0.3333, 1.0, 0.4525], ["N", 0.1667, 0.1667, 0.4525], ["N", 0.3333, 0.5, 0.4525], ["N", 0.5, 0.8333, 0.4525], ["N", 0.5, 0.3333, 0.4525], ["N", 0.6667, 0.6667, 0.4525], ["N", 0.8333, 1.0, 0.4525], ["N", 0.6667, 0.1667, 0.4525], ["N", 0.8333, 0.5, 0.4525], ["N", 0.0, 0.8333, 0.4525], ["N", 1.0, 0.3333, 0.4525], ["Ga", 0.1667, 0.6667, 0.4127], ["Ga", 0.3333, 1.0, 0.4127], ["Ga", 0.1667, 0.1667, 0.4127], ["Ga", 0.3333, 0.5, 0.4127], ["Ga", 0.5, 0.8333, 0.4127], ["Ga", 0.5, 0.3333, 0.4127], ["Ga", 0.6667, 0.6667, 0.4127], ["Ga", 0.8333, 1.0, 0.4127], ["Ga", 0.6667, 0.1667, 0.4127], ["Ga", 0.8333, 0.5, 0.4127], ["Ga", 0.0, 0.8333, 0.4127], ["Ga", 1.0, 0.3333, 0.4127], ["N", 0.0, 0.5, 0.3996], ["N", 0.1667, 0.8333, 0.3996], ["N", 0.0, 0.0, 0.3996], ["N", 0.1667, 0.3333, 0.3996], ["N", 0.3333, 0.6667, 0.3996], ["N", 0.3333, 0.1667, 0.3996], ["N", 0.5, 0.5, 0.3996], ["N", 0.6667, 0.8333, 0.3996], ["N", 0.5, 0.0, 0.3996], ["N", 0.6667, 0.3333, 0.3996], ["N", 0.8333, 0.6667, 0.3996], ["N", 0.8333, 0.1667, 0.3996], ["Ga", 0.0, 0.5, 0.3598], ["Ga", 0.1667, 0.8333, 0.3598], ["Ga", 0.0, 0.0, 0.3598], ["Ga", 0.1667, 0.3333, 0.3598], ["Ga", 0.3333, 0.6667, 0.3598], ["Ga", 0.3333, 0.1667, 0.3598], ["Ga", 0.5, 0.5, 0.3598], ["Ga", 0.6667, 0.8333, 0.3598], ["Ga", 0.5, 0.0, 0.3598], ["Ga", 0.6667, 0.3333, 0.3598], ["Ga", 0.8333, 0.6667, 0.3598], ["Ga", 0.8333, 0.1667, 0.3598], ["N", 0.1667, 0.6667, 0.3468], ["N", 0.3333, 1.0, 0.3468], ["N", 0.1667, 0.1667, 0.3468], ["N", 0.3333, 0.5, 0.3468], ["N", 0.5, 0.8333, 0.3468], ["N", 0.5, 0.3333, 0.3468], ["N", 0.6667, 0.6667, 0.3468], ["N", 0.8333, 1.0, 0.3468], ["N", 0.6667, 0.1667, 0.3468], ["N", 0.8333, 0.5, 0.3468], ["N", 0.0, 0.8333, 0.3468], ["N", 1.0, 0.3333, 0.3468], ["H", 0.3333, 1.0, 0.326], ["H", 0.1667, 0.1667, 0.326], ["H", 0.3333, 0.5, 0.326], ["H", 0.5, 0.8333, 0.326], ["H", 0.6667, 0.6667, 0.326], ["H", 0.6667, 0.1667, 0.326], ["H", 0.8333, 0.5, 0.326], ["H", 0.0, 0.8333, 0.326], ["H", 1.0, 0.3333, 0.326], ["Ga", 0.0009, 0.4991, 0.9985], ["Ga", 0.1653, 0.8312, 0.0025], ["Ga", 0.9997, 0.9977, 0.0006], ["Ga", 0.1656, 0.3316, 0.9994], ["Ga", 0.3316, 0.6664, 0.9983], ["Ga", 0.3342, 0.1658, 0.0015], ["Ga", 0.4998, 0.5008, 1.0], ["Ga", 0.6685, 0.8318, 0.9979], ["Ga", 0.4993, 0.9952, 0.0009], ["Ga", 0.6694, 0.3332, 0.0013], ["Ga", 0.8309, 0.6626, 0.002], ["Ga", 0.8336, 0.167, 0.997], ["N", 0.1669, 0.6637, 0.0131], ["N", 0.3332, 0.9992, 0.0141], ["N", 0.1661, 0.1659, 0.013], ["N", 0.3317, 0.4997, 0.0121], ["N", 0.5007, 0.8278, 0.0123], ["N", 0.5011, 0.3345, 0.0132], ["N", 0.6654, 0.6657, 0.0133], ["N", 0.8328, 0.0004, 0.0117], ["N", 0.6684, 0.1644, 0.0126], ["N", 0.8368, 0.4987, 0.0136], ["N", 0.9975, 0.8315, 0.014], ["N", 0.9996, 0.3324, 0.012], ["Ga", 0.1668, 0.6654, 0.0527], ["Ga", 0.3337, 0.0002, 0.0534], ["Ga", 0.1664, 0.1669, 0.0529], ["Ga", 0.333, 0.5003, 0.0523], ["Ga", 0.5001, 0.8318, 0.0523], ["Ga", 0.5004, 0.334, 0.053], ["Ga", 0.6662, 0.667, 0.0528], ["Ga", 0.8325, 0.0003, 0.052], ["Ga", 0.6677, 0.1662, 0.0525], ["Ga", 0.8346, 0.4999, 0.0531], ["Ga", 0.9995, 0.8334, 0.0534], ["Ga", 0.9995, 0.3331, 0.052], ["N", 0.0, 0.5, 0.0659], ["N", 0.1667, 0.8333, 0.0659], ["N", 0.0, 0.0, 0.0659], ["N", 0.1667, 0.3333, 0.0659], ["N", 0.3333, 0.6667, 0.0659], ["N", 0.3333, 0.1667, 0.0659], ["N", 0.5, 0.5, 0.0659], ["N", 0.6667, 0.8333, 0.0659], ["N", 0.5, 0.0, 0.0659], ["N", 0.6667, 0.3333, 0.0659], ["N", 0.8333, 0.6667, 0.0659], ["N", 0.8333, 0.1667, 0.0659], ["Ga", 0.0, 0.5, 0.1058], ["Ga", 0.1667, 0.8333, 0.1058], ["Ga", 0.0, 0.0, 0.1058], ["Ga", 0.1667, 0.3333, 0.1058], ["Ga", 0.3333, 0.6667, 0.1058], ["Ga", 0.3333, 0.1667, 0.1058], ["Ga", 0.5, 0.5, 0.1058], ["Ga", 0.6667, 0.8333, 0.1058], ["Ga", 0.5, 0.0, 0.1058], ["Ga", 0.6667, 0.3333, 0.1058], ["Ga", 0.8333, 0.6667, 0.1058], ["Ga", 0.8333, 0.1667, 0.1058], ["N", 0.1667, 0.6667, 0.1188], ["N", 0.3333, 1.0, 0.1188], ["N", 0.1667, 0.1667, 0.1188], ["N", 0.3333, 0.5, 0.1188], ["N", 0.5, 0.8333, 0.1188], ["N", 0.5, 0.3333, 0.1188], ["N", 0.6667, 0.6667, 0.1188], ["N", 0.8333, 1.0, 0.1188], ["N", 0.6667, 0.1667, 0.1188], ["N", 0.8333, 0.5, 0.1188], ["N", 0.0, 0.8333, 0.1188], ["N", 1.0, 0.3333, 0.1188], ["Ga", 0.1667, 0.6667, 0.1587], ["Ga", 0.3333, 1.0, 0.1587], ["Ga", 0.1667, 0.1667, 0.1587], ["Ga", 0.3333, 0.5, 0.1587], ["Ga", 0.5, 0.8333, 0.1587], ["Ga", 0.5, 0.3333, 0.1587], ["Ga", 0.6667, 0.6667, 0.1587], ["Ga", 0.8333, 1.0, 0.1587], ["Ga", 0.6667, 0.1667, 0.1587], ["Ga", 0.8333, 0.5, 0.1587], ["Ga", 0.0, 0.8333, 0.1587], ["Ga", 1.0, 0.3333, 0.1587], ["N", 0.0, 0.5, 0.1717], ["N", 0.1667, 0.8333, 0.1717], ["N", 0.0, 0.0, 0.1717], ["N", 0.1667, 0.3333, 0.1717], ["N", 0.3333, 0.6667, 0.1717], ["N", 0.3333, 0.1667, 0.1717], ["N", 0.5, 0.5, 0.1717], ["N", 0.6667, 0.8333, 0.1717], ["N", 0.5, 0.0, 0.1717], ["N", 0.6667, 0.3333, 0.1717], ["N", 0.8333, 0.6667, 0.1717], ["N", 0.8333, 0.1667, 0.1717], ["Ga", 0.0, 0.5, 0.2115], ["Ga", 0.1667, 0.8333, 0.2115], ["Ga", 0.0, 0.0, 0.2115], ["Ga", 0.1667, 0.3333, 0.2115], ["Ga", 0.3333, 0.6667, 0.2115], ["Ga", 0.3333, 0.1667, 0.2115], ["Ga", 0.5, 0.5, 0.2115], ["Ga", 0.6667, 0.8333, 0.2115], ["Ga", 0.5, 0.0, 0.2115], ["Ga", 0.6667, 0.3333, 0.2115], ["Ga", 0.8333, 0.6667, 0.2115], ["Ga", 0.8333, 0.1667, 0.2115], ["N", 0.1667, 0.6667, 0.2246], ["N", 0.3333, 1.0, 0.2246], ["N", 0.1667, 0.1667, 0.2246], ["N", 0.3333, 0.5, 0.2246], ["N", 0.5, 0.8333, 0.2246], ["N", 0.5, 0.3333, 0.2246], ["N", 0.6667, 0.6667, 0.2246], ["N", 0.8333, 1.0, 0.2246], ["N", 0.6667, 0.1667, 0.2246], ["N", 0.8333, 0.5, 0.2246], ["N", 0.0, 0.8333, 0.2246], ["N", 1.0, 0.3333, 0.2246], ["H", 0.3333, 1.0, 0.2453], ["H", 0.1667, 0.1667, 0.2453], ["H", 0.3333, 0.5, 0.2453], ["H", 0.5, 0.8333, 0.2453], ["H", 0.6667, 0.6667, 0.2453], ["H", 0.6667, 0.1667, 0.2453], ["H", 0.8333, 0.5, 0.2453], ["H", 0.0, 0.8333, 0.2453], ["H", 1.0, 0.3333, 0.2453], ["O", 0.4261, 0.0291, 0.815], ["O", 0.6591, 0.5183, 0.7612], ["O", 0.9688, 0.4564, 0.8433], ["O", 0.2735, 0.9558, 0.9194], ["O", 0.9295, 0.8987, 0.8595], ["O", 0.5038, 0.3199, 0.8145], ["O", 0.4994, 0.4971, 0.6083], ["O", 0.5938, 0.1772, 0.9172], ["Zn", 0.9974, 0.1519, 0.9442], ["O", 0.8386, 0.6737, 0.6076], ["Zn", 0.3785, 0.2023, 0.8439], ["Zn", 0.8419, 0.8186, 0.9457], ["O", 0.9847, 0.8327, 0.6989], ["Zn", 0.3188, 0.6969, 0.6844], ["Zn", 0.1916, 0.2968, 0.8263], ["Zn", 0.297, 0.8164, 0.8139], ["O", 0.4657, 0.6516, 0.9057], ["O", 0.8169, 0.1631, 0.6106], ["Zn", 0.0022, 0.8512, 0.6243], ["Zn", 0.9741, 0.3216, 0.6302], ["Hf", 0.5696, 0.1918, 0.7939], ["O", 0.8537, 0.1829, 0.9591], ["Zn", 0.1594, 0.1769, 0.6314], ["O", 0.871, 0.3105, 0.6669], ["O", 0.0109, 0.6586, 0.7548], ["O", 0.0072, 0.507, 0.9601], ["O", 0.1523, 0.3403, 0.6116], ["O", 0.7991, 0.0979, 0.8256], ["Zn", 0.5104, 0.5108, 0.8931], ["O", 0.3609, 0.3164, 0.9077], ["O", 0.0076, 0.5025, 0.6109], ["Zn", 0.4415, 0.4941, 0.6779], ["Zn", 0.6645, 0.8788, 0.6907], ["Zn", 0.8498, 0.5199, 0.6261], ["Zn", 0.6657, 0.3247, 0.8906], ["Hf", 0.7963, 0.6699, 0.68], ["O", 0.3242, 0.6684, 0.9591], ["O", 0.6696, 0.3344, 0.9638], ["Zn", 0.4615, 0.7185, 0.8705], ["Zn", 0.3214, 0.9893, 0.6321], ["O", 0.7998, 0.3661, 0.801], ["O", 0.3325, 0.331, 0.6521], ["O", 0.6613, 0.491, 0.908], ["Zn", 0.6731, 0.6726, 0.6249], ["O", 0.0317, 0.9853, 0.7534], ["O", 0.7866, 0.0455, 0.7129], ["Zn", 0.0785, 0.1352, 0.7805], ["Zn", 0.0038, 0.3372, 0.7479], ["O", 0.0964, 0.7644, 0.8212], ["O", 0.2859, 0.8039, 0.6554], ["Zn", 0.6565, 0.4884, 0.9471], ["O", 0.823, 0.649, 0.9643], ["O", 0.0591, 0.2418, 0.7194], ["Zn", 0.1709, 0.9949, 0.9466], ["Zn", 0.4928, 0.8287, 0.6321], ["Zn", 0.6663, 0.6723, 0.7838], ["O", 0.1685, 0.328, 0.9609], ["O", 0.1395, 0.4112, 0.807], ["Zn", 0.2493, 0.3613, 0.7306], ["O", 0.78, 0.6577, 0.8123], ["Zn", 0.9138, 0.4724, 0.6928], ["Hf", 0.9086, 0.5863, 0.8237], ["O", 0.3424, 0.1765, 0.6094], ["O", 0.469, 0.1991, 0.7629], ["O", 0.1544, 0.8243, 0.9653], ["Zn", 0.5024, 0.6857, 0.9433], ["O", 0.9539, 0.7783, 0.9176], ["O", 0.8644, 0.4141, 0.9043], ["Zn", 0.2689, 0.0902, 0.7524], ["O", 0.9921, 0.128, 0.6578], ["O", 0.4059, 0.7973, 0.7231], ["O", 0.1583, 0.8307, 0.6073], ["O", 0.9345, 0.6134, 0.6605], ["O", 0.9381, 0.1976, 0.7778], ["Zn", 0.4558, 0.0019, 0.8541], ["O", 0.3968, 0.8137, 0.8497], ["Zn", 0.4127, 0.9819, 0.7187], ["Zn", 0.8614, 0.599, 0.8982], ["Hf", 0.9326, 0.302, 0.816], ["O", 0.7799, 0.5363, 0.7093], ["O", 0.1417, 0.4197, 0.9051], ["Hf", 0.4963, 0.3324, 0.6344], ["O", 0.4959, 0.5026, 0.9616], ["O", 0.6692, 0.7182, 0.702], ["O", 0.6264, 0.071, 0.7697], ["Zn", 0.9985, 0.4103, 0.8792], ["Zn", 0.1587, 0.4888, 0.9428], ["O", 0.4571, 0.5365, 0.7934], ["Zn", 0.0614, 0.94, 0.892], ["O", 0.1307, 0.6377, 0.7023], ["Zn", 0.6445, 0.1617, 0.6208], ["O", 0.0012, 0.0163, 0.6087], ["O", 0.6763, 0.3557, 0.609], ["O", 0.8586, 0.3584, 0.7317], ["O", 0.0643, 0.1098, 0.9099], ["Zn", 0.7888, 0.2885, 0.9377], ["O", 0.5211, 0.188, 0.8661], ["O", 0.6434, 0.9657, 0.6585], ["O", 0.3243, 0.7447, 0.7793], ["O", 0.3361, 0.6673, 0.6086], ["Zn", 0.4609, 0.3744, 0.7743], ["Zn", 0.7118, 0.1602, 0.7339], ["Zn", 0.1012, 0.9319, 0.8351], ["O", 0.5697, 0.6251, 0.8575], ["O", 0.6774, 0.8161, 0.9602], ["Zn", 0.1166, 0.7851, 0.6748], ["Hf", 0.1827, 0.2814, 0.8879], ["Zn", 0.7577, 0.0211, 0.788], ["Zn", 0.5016, 0.4882, 0.8288], ["O", 0.4078, 0.629, 0.6601], ["Zn", 0.1778, 0.6799, 0.6243], ["O", 0.4864, 0.9856, 0.9643], ["Zn", 0.9265, 0.0539, 0.8441], ["Zn", 0.7673, 0.7229, 0.8503], ["Zn", 0.3943, 0.1136, 0.8983], ["O", 0.5737, 0.1301, 0.7075], ["O", 0.529, 0.1822, 0.6501], ["O", 0.6714, 0.84, 0.7727], ["O", 0.4232, 0.4411, 0.7143], ["O", 0.4812, 0.9863, 0.6093], ["Zn", 0.3309, 0.5008, 0.6271], ["Zn", 0.818, 0.4991, 0.7475], ["Zn", 0.8202, 0.9921, 0.6325], ["O", 0.6289, 0.5205, 0.6559], ["O", 0.2423, 0.9139, 0.7379], ["O", 0.3353, 0.1669, 0.9633], ["O", 0.1914, 0.5039, 0.7491], ["Zn", 0.9947, 0.6677, 0.9478], ["O", 0.0035, 0.9915, 0.9623], ["O", 0.1538, 0.9639, 0.6533], ["O", 0.8488, 0.6027, 0.8601], ["Zn", 0.609, 0.5537, 0.7262], ["O", 0.6575, 0.83, 0.6099], ["Zn", 0.5013, 0.1549, 0.9505], ["Zn", 0.5118, 0.8466, 0.7594], ["Zn", 0.3378, 0.3313, 0.9462], ["Zn", 0.6533, 0.1419, 0.673], ["Zn", 0.3241, 0.8476, 0.9454], ["Zn", 0.0227, 0.8223, 0.7373], ["Zn", 0.2942, 0.549, 0.7851], ["Hf", 0.198, 0.6898, 0.7419], ["O", 0.2601, 0.2567, 0.7629], ["Zn", 0.941, 0.2088, 0.6879], ["O", 0.8346, 0.8264, 0.6519], ["O", 0.0346, 0.2526, 0.8575], ["O", 0.2297, 0.0412, 0.8659], ["O", 0.0961, 0.094, 0.8179], ["Zn", 0.9313, 0.042, 0.7318], ["O", 0.3268, 0.3491, 0.8545], ["Zn", 0.0141, 0.9832, 0.6741]]}, "definitions": "The barrier for holes is the channel's valence edge less the insulator's, and that for electrons is the insulator's conduction edge less the channel's. By our own rule, the glass's valence edge passes over one filled level for every 20 anions, which in oxides usually puts it 0.2 to 0.7 eV under the highest, and with nitrogen can put it further. Its conduction edge passes over up to as many empty levels that are spread over fewer than ten atoms.", "run_times": ["r²SCAN and HSE06 on the channel's crystal (4 atoms): 11 s on 16 vCPUs (Intel Xeon).", "melt, quench and vibrations of the glass with PET-MAD, 6 runs (134 atoms): 1,139 to 3,505 s each on 4 vCPUs (AMD EPYC, Intel Xeon).", "r²SCAN relaxation of the glass in the DFT code, 6 runs (134 atoms): 157 to 312 s each on 16 vCPUs (AMD EPYC, Intel Xeon).", "levels of the glass in the DFT code, once with HSE06 and twice with dielectric-dependent PBE0, 6 runs (134 atoms): 590 to 1,061 s each on 16 vCPUs (AMD EPYC, Intel Xeon).", "melt and quench of the insulator on the channel with PET-MAD, 10 runs (318 atoms): 1,080 to 5,037 s each on 16 vCPUs (AMD EPYC, Intel Xeon).", "r²SCAN relaxation of the stack in the DFT code, 10 runs (408 atoms): 407 to 1,133 s each on 16 vCPUs (AMD EPYC, Intel Xeon)."]}